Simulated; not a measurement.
{"formula": "Zn3InGaO6", "space_group": "R3m", "property": "lattice thermal conductivity", "of": {"temperature_K": 600}, "method": {"name": "the phonons' Boltzmann equation with three-phonon, four-phonon and isotope scattering, and wave-like tunnelling between branches, on forces from r²SCAN", "program": "The DFT code, phono3py 4.13 and FourPhonon 1.3, with our own scripts for the force constants", "known_error": "In our test of r²SCAN near 300 K on 44 crystals that are bonded in three dimensions, it lay typically 13% above single crystals' measured values and 50% above polycrystals', and one in ten was off by a factor of 2."}, "notes": ["The crystal is taken as perfectly ordered, and any mixing of its elements on one kind of site, as in a solid solution, would usually lower the conductivity, and greatly if their masses differ widely.", "The conductivity is a mean over directions, for the perfect lattice as it is at 0 K, whether or not that survives to this temperature.", "The force constants were fitted to the forces in 128 randomly displaced supercells, with Born charges found by perturbation theory with r²SCAN.", "The strongest bonds set the cubic forces' share, which says little of a loosely held atom.", "The carriers' medians are weighted by the heat that each mode carries, and that of the free path needn't be the product of the other two. These medians follow whichever modes still carry the heat, so more scattering can raise them.", "Branches are counted from the lowest at each wavevector.", "The phonons' mesh has 867 wavevectors, and a listed mode's share of the heat is that of all its equivalent wavevectors together. The modes nearest Γ also stand for the longer waves that the mesh misses, so their shares, and those of the lowest frequencies, depend on the mesh.", "Tunnelling between branches is in the conductivity, and is left out of the shares of the heat and of the medians.", "The grains' walls are taken to scatter every phonon. The values by axis within one grain have the bulk crystal's tunnelling.", "An element's sites are numbered in the order in which the structure lists them.", "Wavevectors q are in the reciprocal axes of the conventional cell.", "The remaining notes are on the crystal's structure and ground state.", "The gap of an oxide of Zn, Cd, In or tetravalent Sn in r²SCAN is often half the real one."], "values": {"conductivity_W_per_m_K": 10, "conductivity_by_axis_W_per_m_K": {"a": 12, "b": 12, "c": 6.3}, "isotopically_pure_conductivity_W_per_m_K": 10, "conductivity_in_100_nm_grains_W_per_m_K": 6.3, "conductivity_by_axis_within_one_100_nm_grain_W_per_m_K": {"a": 7.9, "b": 7.9, "c": 3.3}, "frequency_below_which_heat_is_carried_in_100_nm_grains_cm-1": {"50%": 94, "90%": 205}, "percent_of_heat_by_the_lowest_three_branches_in_100_nm_grains": 43, "lattice_thermal_diffusivity_mm2_per_s": 3.1, "isochoric_heat_capacity_MJ_per_m3_K": 3.3, "heat_carriers": {"median_free_path_nm": 49, "median_speed_km_per_s": 2.8, "median_lifetime_ps": 15, "percent_of_heat_capacity_that_carries_half_the_heat": 0.96}, "frequency_below_which_heat_is_carried_cm-1": {"50%": 66, "90%": 170}, "percent_of_heat_by_frequency_cm-1": {"0 to 25": 9, "25 to 50": 24, "50 to 75": 23, "75 to 100": 14, "100 to 125": 10, "125 to 150": 7, "150 to 175": 3, "175 to 200": 3, "200 to 225": 2, "over 225": 5}, "percent_of_heat_by_branch": {"1": 18, "2": 20, "3": 15, "4": 7, "5": 10, "6": 5, "7 to 33": 23}, "modes_that_carry_the_most_heat": [{"branch": 3, "at": "q = (1/17, 0, 0)", "equivalent_wavevectors": 6, "frequency_cm-1": 44, "speed_km_per_s": 6.2, "lifetime_ps": 57, "percent_of_heat": 8.2}, {"branch": 2, "at": "q = (1/17, 0, 0)", "equivalent_wavevectors": 6, "frequency_cm-1": 20, "speed_km_per_s": 2.8, "lifetime_ps": 120, "percent_of_heat": 3.5}, {"branch": 1, "at": "q = (1/17, 0, 0)", "equivalent_wavevectors": 6, "frequency_cm-1": 18, "speed_km_per_s": 2.8, "lifetime_ps": 97, "percent_of_heat": 2.9}, {"branch": 5, "at": "q = (0, 1/17, 1)", "equivalent_wavevectors": 6, "frequency_cm-1": 65, "speed_km_per_s": 5.6, "lifetime_ps": 24, "percent_of_heat": 2.9}, {"branch": 5, "at": "q = (1/17, 0, 1)", "equivalent_wavevectors": 6, "frequency_cm-1": 64, "speed_km_per_s": 5.5, "lifetime_ps": 22, "percent_of_heat": 2.6}, {"branch": 5, "at": "q = (0, 0, 1)", "equivalent_wavevectors": 2, "frequency_cm-1": 52, "speed_km_per_s": 6.3, "lifetime_ps": 31, "percent_of_heat": 2.2}, {"branch": 1, "at": "q = (1/17, 0, 1)", "equivalent_wavevectors": 6, "frequency_cm-1": 31, "speed_km_per_s": 2.7, "lifetime_ps": 74, "percent_of_heat": 2.0}, {"branch": 6, "at": "q = (1/17, 1/17, 1)", "equivalent_wavevectors": 12, "frequency_cm-1": 86, "speed_km_per_s": 5.4, "lifetime_ps": 11, "percent_of_heat": 1.9}], "heat_capacity_weighted_anharmonic_linewidth_percent_of_frequency": 2.9, "cubic_forces_at_classical_thermal_displacements_percent_of_harmonic": 26, "four_phonon_percent_of_heat_carrying_phonons_scattering": 14, "tunnelling_percent_of_conductivity": 4}, "structure": {"cell": {"a": 3.288, "c": 41.393}, "sites": [["Zn", "3a", 0, 0, 0], ["Zn", "3a", 0, 0, 0.1243], ["Zn", "3a", 0, 0, 0.5197], ["In", "3a", 0, 0, 0.2599], ["Ga", "3a", 0, 0, 0.3955], ["O", "3a", 0, 0, 0.0624], ["O", "3a", 0, 0, 0.1719], ["O", "3a", 0, 0, 0.3481], ["O", "3a", 0, 0, 0.4431], ["O", "3a", 0, 0, 0.5671], ["O", "3a", 0, 0, 0.9528]], "relaxed_in": "r²SCAN", "starting_structure": "a calculated one from the Materials Project"}, "ground_state": {"method": "r²SCAN", "program": "dft", "energy_above_hull_meV_per_atom": 14, "magnetic_order": "none"}, "notes_on_the_results": {"notes": ["The conductivity would be 16% higher without four-phonon scattering, and 1% lower in the relaxation-time approximation.", "Our own correction for the longest sound waves, which phono3py's mesh samples poorly, gives 12% of the conductivity.", "Tunnelling isn't calculated again for the mean values without four-phonon scattering, with one isotope of each element and in grains, but is held at 0.40 W/(m K).", "By the fitted force constants, the lowest optical mode at Γ is 54 cm⁻¹, moving the atoms mostly perpendicular to c, with 46% of its kinetic energy on In, 22% on Zn (12% on Zn2), 18% on O and 14% on Ga; and the lowest mode of the waves that double the cell, at q = (0, 0, 3/2), is 30 cm⁻¹, moving the atoms mostly perpendicular to c, with 47% of its kinetic energy on Zn (23% on Zn1 and 21% on Zn2), 25% on Ga and 19% on O. Under 40 cm⁻¹ the fit can be off by tens of cm⁻¹, and can hide a weak instability.", "A separate calculation of its harmonic spectrum, by frozen waves, found no imaginary mode at its own wavevectors."]}, "run_times": {"this_property": ["Drawing of randomly displaced supercells: 2 s on 4 vCPUs (AMD EPYC).", "r²SCAN single point, 76 runs: from 9 s (33 atoms, 18 k-points) to 2.1 min (44 atoms, 15 k-points) on 4 vCPUs, summing to 42 min.", "r²SCAN single point, 56 runs: from 6 s (55 atoms, 12 k-points) to 17 s (55 atoms, 20 k-points) on 16 vCPUs, summing to 9.4 min.", "r²SCAN DFPT permittivity and Born charges with their ground state (11 atoms, 128 k-points, further k-points of its own for the field's response): 85 s on 4 vCPUs (AMD EPYC 9R45).", "phono3py and FourPhonon, phonon Boltzmann transport with three-phonon scattering and randomly sampled four-phonon processes, after a fit of force constants to given forces (11 atoms, 867 three-phonon q-points): 3.8 min on 16 vCPUs (Intel Xeon).", "Together these used 6.4 vCPU-hours."]}}